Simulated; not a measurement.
{"formula": "CuGaTeSe", "space_group": "Cc", "property": "self-trapping of a carrier as a small polaron", "of": {"carrier": "electron"}, "method": {"name": "r²SCAN+rVV10 supercell at one k-point, searched from several distortions in PBEsol, with the carrier's self-interaction avoided by taking its energy from an orbital of the distorted, neutral cell and its forces from a run with a twentieth of it, and corrected for the cell's size", "program": "VASP 6.6.1, with our DFT code for the permittivities, and pydefect 0.10.1 for the correction", "known_error": "In 34 cases in oxides and halides, of which only three were free holes, it agreed with measurement on whether a carrier traps itself."}, "notes": ["A starting distortion around a single atom was calculated for Ga and Cu, and for no other element.", "The values leave out spin–orbit coupling.", "The remaining notes are on the crystal's structure and ground state.", "r²SCAN+rVV10 puts Cu's and Ag's filled d levels too high, so such a compound's gap is typically 0.6 to 1.1 eV too narrow, and can close."], "values": {"trapping_energy_eV": 0.0}, "structure": {"cell": {"a": 8.189, "b": 8.187, "c": 7.026, "beta": 125.01}, "sites": [["Cu", "4a", 0, 0.138, 0], ["Ga", "4a", 0.0242, 0.3854, 0.4995], ["Te", "4a", 0.1337, 0.1195, 0.7503], ["Se", "4a", 0.1417, 0.3725, 0.2492]], "relaxed_in": "r²SCAN+rVV10", "starting_structure": "a calculated one from the Open Quantum Materials Database"}, "ground_state": {"method": "r²SCAN+rVV10", "program": "our DFT code", "energy_above_hull_meV_per_atom": 14, "magnetic_order": "none"}, "notes_on_the_results": {"notes": ["The supercell has 48 atoms, and its images lie 10.8 Å apart. In that cell, at one mean-value k-point, away from Γ, VASP relaxed three starting distortions with PBEsol, in which none bound the electron, and then the likeliest of them with r²SCAN+rVV10. In r²SCAN+rVV10, at that k-point, the undistorted cell's lowest empty orbital is 35% on Ga, 29% on Te, 21% on Se and 16% on Cu, counting only what lies within spheres about the atoms, which would miss much of it if it is s-like.", "No self-trapped electron was found. Held on and around one Ga (one with 2 Se and 2 Te neighbours), it costs 0.75 eV more than a free electron at the conduction-band bottom, and is on the verge of spreading out. So the trapping energy is given as 0. A large polaron, wider than the cell, isn't ruled out."]}, "run_times": {"this_property": ["Our DFT code, r²SCAN single point, 2 runs (8 atoms): 7 s (60 k-points) and 16 s (200 k-points) on 4 vCPUs (AMD EPYC).", "Our DFT code, r²SCAN single point with band energies (8 atoms, 128 k-points, bands at 172 k-points): 19 s on 16 vCPUs (AMD EPYC).", "Our DFT code, r²SCAN single point with band energies (8 atoms, 128 k-points, bands at 5 k-points): 12 s on 4 vCPUs (AMD EPYC).", "Our DFT code, r²SCAN DFPT Γ-point phonons, permittivity and Born charges with their ground state (8 atoms, 200 k-points, further k-points of its own for the field's response): 4.8 min on 16 vCPUs (AMD EPYC).", "pydefect, finite-size charge corrections: 3 s on 4 vCPUs (AMD EPYC)."]}}